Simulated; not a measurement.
{"formula": "Hf4Fe3Ir", "space_group": "Pmmm", "property": "Mössbauer parameters", "of": {"nucleus": "193Ir"}, "method": {"name": "r²SCAN", "program": "dft", "known_error": "These runs use the DFT code's usual PAW data, as the ground state did."}, "notes": ["The hyperfine field rests on the calculated magnetic order, leaves out its orbital and dipolar parts, which can be as large, and isn't given as a value. It has hardly been tested at this nucleus, and may be several times off.", "Spin–orbit coupling is left out, which can move the gradients at and beside Hf and Ir. In our tests it moved some heavy elements' by next to nothing, and Bi's in Bi₂Se₃ by over half.", "The gradients are those of the magnetic state, whose order, uneven filling of the orbitals or slight distortion can give a site a gradient or an asymmetry that the structure's symmetry forbids.", "The remaining notes are on the crystal's structure and ground state.", "r²SCAN puts the magnetic metals Cr, Fe and Co too low in energy beside many of their compounds, so one that has been made can seem unstable, most of all where that element is among its competing phases.", "r²SCAN can give a metal moments that are too large, or that the real one lacks, and can choose the wrong order."], "caution": "The crystal's structure or ground state is in some doubt; see the notes after the results.", "structure": {"cell": {"a": 3.199, "b": 4.494, "c": 8.943}, "sites": [["Hf", "1a", 0, 0, 0], ["Hf", "1c", 0, 0, 0.5], ["Hf", "2r", 0, 0.5, 0.2411], ["Fe", "1f", 0.5, 0.5, 0], ["Fe", "2s", 0.5, 0, 0.2508], ["Ir", "1h", 0.5, 0.5, 0.5]], "relaxed_in": "r²SCAN", "starting_structure": "a calculated one from the Alexandria database"}, "values": {"sites": {"Ir": {"isomer_shift_mm_per_s": 1.8, "quadrupole_splitting_mm_per_s": 2.59, "Vzz_1e21_V_per_m2": 16.4, "asymmetry": 0.37, "Vzz_axis": "along a", "contact_hyperfine_field_T": null}}}, "ground_state": {"method": "r²SCAN", "program": "dft", "energy_above_hull_meV_per_atom": 68, "magnetic_order": "antiferromagnetic", "kind_of_order_is_decided_in_this_method": false}, "notes_on_the_results": {"notes": ["The parameters are for atoms at rest. Velocities are for the γ ray of 73 keV. The splitting has the sign of eQVzz, for the ground level's tabulated quadrupole moment Q of +751 mb (Stone, IAEA, INDC(NDS)-0833, 2021).", "At Ir the calculation gives a contact hyperfine field of size 25.7 T.", "By Löwdin's projections in the DFT code, Ir's d orbitals hold 7.96 electrons, and dxy + dx²−y² − (dxz + dyz)/2 − dz² is −0.02, with z along the axis of Vzz. These counts move charge from anions to cations, so they compare only between sites with like neighbours, and to about 0.03 electron. A positive imbalance makes Vzz more positive, but uneven p orbitals, which aren't counted, often outweigh it.", "The isomer shift is against Ir metal, from the density at the nucleus by a straight line that is fitted to the measured shifts of 7 sites. So few sites make the known error itself unsure, and five of them are complex ions, which we calculated in salts of our own choice.", "The remaining notes are on the crystal's structure and ground state.", "In its magnetic order, a distortion strains the crystal by up to 0.9% and shifts atoms by up to 0.01 Å, which is averaged out in the structure that is given."]}, "run_times": {"this_property": ["r²SCAN single point with electric field gradients (16 atoms, 700 k-points, spin-polarised): 3.9 min on 16 vCPUs (Intel Xeon).", "r²SCAN single point with electric field gradients on a coarser k-mesh as a check (16 atoms, 352 k-points, spin-polarised): 2.2 min on 16 vCPUs (Intel Xeon).", "r²SCAN single point (16 atoms, 400 k-points, spin-polarised): 84 s on 16 vCPUs (AMD EPYC).", "Together these used 2.0 vCPU-hours."]}}